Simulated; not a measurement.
{"material": "amorphous Si₅₆Zr₂₃B₂₁ oxynitride with 40% N", "nominal_atomic_percent": {"B": 8.14, "N": 24.49, "O": 36.74, "Si": 21.71, "Zr": 8.92}, "how_its_cells_were_made": "The learned potential PET-MAD-S 1.6 cooled 6 melts of about 98 atoms (starting temperature 4100 to 4400 K) at 110 to 120 K/ps, with its pressure corrected to DFT's, to 45% of their starting temperature, and then to 300 K in a few ps. VASP, in r²SCAN+rVV10 without spin, then relaxed each glass's atoms and volume at 0 K. Springs kept the hot anions from pairing. So fast a quench leaves more disorder than a real glass has, and the composition may really crystallise or unmix.", "caution": "Some of these results are doubtful; see the notes after them.", "cells": 6, "density": {"method": "The volume that VASP's r²SCAN+rVV10 gave after the learned potential's quench.", "known_error": "It was 4% from the measured density (root mean square) in 45 oxide glasses and dense films.", "g_per_cm3": 3.26}, "thermal_conductivity": {"method": "Calculated by the harmonic theory of Allen and Feldman, in r²SCAN+rVV10 without spin, by our plane-wave PAW DFT code. That relaxed each cell's atoms again at its volume, to 0.003 eV/Å, and found its force constants by perturbation theory, at 500 eV and Γ. They were interpolated to 4×4×4 wavevectors, with the long-ranged forces of the Born charges. A mode's diffusivity sums its couplings to the others by the heat flux, and we gave that sum's delta function a Gaussian's standard deviation of 1.6 to 1.7 meV, which is four spacings of the lower half of the modes. The modes have Bose–Einstein statistics, and the structure is frozen at every temperature. Anharmonicity, the long free paths of sound waves, any electrons' heat and a film's interfaces are left out.", "known_error": "It usually reads low, and it failed its check on films. For about 55 bulk oxide glasses at room temperature, it gave a median 0.8 of the measured value, and 0.65 to 1.1 for eight in ten. About a quarter of those were measured as diffusivities, which we multiplied by our own heat capacities. For 19 oxide and nitride films the median was 0.8 too, but that range was 0.5 to 1.6, and it predicted the changes between one laboratory's films no better than assuming none. In–Zn and In–Ga–Zn oxides read 0.45 to 0.75, and no oxide of Hf or Zr could be checked. Other temperatures are nearly unchecked, and the cold values can be much lower still, as Si₃N₄'s was at 100 K.", "numerical_tests": "In tests on three to fourteen oxide cells each, other k-points, a higher cutoff or HSE06 moved the value at 300 K by under 2%. Twice the atoms moved Al₂O₃'s by 2%, and SiO₂'s by −1 ± 8%. VASP's force constants, with our own sum, agreed within 3% in two cells.", "at_300_k_w_per_m_k": 0.803, "its_standard_error_over_the_cells": 0.03, "by_cell_at_300_k_w_per_m_k": {"1": 0.894, "2": 0.84, "3": 0.826, "4": 0.701, "5": 0.776, "6": 0.782}, "thermal_diffusivity_at_300_k_mm2_per_s": 0.405, "by_temperature_w_per_m_k": {"100 K": 0.368, "150 K": 0.528, "200 K": 0.646, "250 K": 0.735, "300 K": 0.803, "400 K": 0.897, "500 K": 0.956, "600 K": 0.994}}, "minimum_thermal_conductivity": {"method": "Cahill and Pohl's formula, for comparison, with the speeds of sound from Voigt's averages of VASP's r²SCAN+rVV10 elastic constants. For those a learned potential proposed how the ions follow a strain.", "known_error": "For about 75 oxides and nitrides, the value at 300 K was a median 1.0 times the measured one, and 0.7 to 1.6 for eight in ten. Such cells' Young's moduli average about a fifth under the measured ones, so the speeds are probably a tenth low.", "longitudinal_and_transverse_speeds_km_per_s": [6.58, 3.71], "at_300_k_w_per_m_k": 1.2, "at_high_temperature_w_per_m_k": 1.5}, "thermodynamics": {"method": "Our harmonic sums over the same r²SCAN+rVV10 modes of our DFT code, at constant volume.", "known_error": "They weren't checked against measurements. They leave out anharmonicity, expansion, the glass transition and the configurational entropy.", "heat_capacity_j_per_g_k": {"100 K": 0.202, "150 K": 0.329, "200 K": 0.439, "250 K": 0.532, "300 K": 0.61, "400 K": 0.726, "500 K": 0.805, "600 K": 0.858}, "vibrational_entropy_at_300_k_j_per_k_and_mole_of_atoms": 13.4, "zero_point_energy_mev_per_atom": 104.0}, "vibrations": {"method": "Our sums over the same harmonic r²SCAN+rVV10 modes and Allen–Feldman diffusivities of our DFT code, with the cells pooled. A participation ratio is 1 where all atoms share a mode's energy equally.", "known_error": "They weren't checked against measurements. In four cells of various glasses, VASP's wavenumbers agreed within about 5 cm⁻¹ (root mean square). So small a cell describes the lowest band poorly, and overstates a localised mode's participation ratio.", "columns": ["per cent of the modes", "their mean diffusivity in mm²/s", "per cent of the conductivity at 300 K", "their mean participation ratio at Γ", "per cent of the infrared intensity at Γ, by the Born charges of every cell"], "by_wavenumber_per_cm": {"0 to 100": [4.3, 0.826, 14.6, 0.23, 0.3], "100 to 200": [11.7, 0.57, 26.4, 0.35, 1.4], "200 to 300": [12.5, 0.441, 20.4, 0.4, 2.7], "300 to 400": [12.0, 0.359, 14.2, 0.43, 4.5], "400 to 500": [10.6, 0.311, 9.5, 0.39, 7.4], "500 to 600": [9.0, 0.269, 5.8, 0.34, 7.6], "600 to 700": [7.4, 0.231, 3.4, 0.26, 8.8], "700 to 800": [6.5, 0.191, 1.9, 0.24, 9.1], "800 to 900": [6.4, 0.177, 1.4, 0.19, 12.9], "900 to 1000": [6.0, 0.179, 1.0, 0.16, 12.9], "1000 to 1100": [5.9, 0.188, 0.8, 0.14, 12.8], "1100 to 1200": [3.1, 0.191, 0.3, 0.1, 5.3], "1200 to 1300": [2.1, 0.133, 0.1, 0.07, 5.7], "1300 to 1400": [1.4, 0.137, 0.1, 0.05, 4.5], "1400 to 1500": [0.5, 0.099, 0.0, 0.03, 1.7], "1500 to 1600": [0.1, 0.004, 0.0, 0.03, 0.1], "1800 to 1900": [0.2, 0.081, 0.0, 0.03, 1.8], "1900 to 2000": [0.1, 0.022, 0.0, 0.02, 0.2]}}, "dielectric_response": {"method": "Perturbation theory in r²SCAN+rVV10 by our DFT code, on a shifted 2×2×2 mesh, with the ions' part from the harmonic modes at Γ. One soft mode can dominate that part in a cell, so these are medians over every cell.", "known_error": "These weren't themselves checked against measurements. In 356 oxide cells both constants were a median 2% above those of a method in VASP, whose static constant erred by about 25% against measured oxides. That one was 1.6 to 1.8 times too high for five of nine films with much La or Zr, and only 0.4 to 0.6 of the four highest measured constants, those of Nb₂O₅, SrTa₂O₆, LaLuO₃ and a bismuth borate.", "electronic_dielectric_constant": 3.5, "static_dielectric_constant": 8.57, "mean_born_charges_e": {"B": 2.11, "N": -2.33, "O": -1.99, "Si": 3.37, "Zr": 4.56}}, "notes_on_the_results": {"caution": ["In these cells, as last relaxed in r²SCAN+rVV10 by our DFT code, boron has only two neighbours within 2 Å at 6 of 48 sites. The learned potential's fast quench often leaves such atoms, which a real glass needn't have. In r²SCAN+rVV10, cells with them typically have a harmonic mode at 1,800 to 2,100 cm⁻¹, which cells without them lack."]}, "run_times": ["r²SCAN+rVV10 relaxation, perturbation theory with a field and Allen–Feldman sums in our DFT code, 6 runs (98 atoms): 363 to 405 s each on 16 vCPUs (AMD EPYC)."]}